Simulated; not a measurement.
{"material": "TiGa₃ on BAs(001)", "family": "metallic compounds on III–V and II–VI semiconductors", "design": {"semiconductor": "BAs", "face": "(001)", "contact": "TiGa3"}, "name": "TiGa₃ on BAs(001)", "semiconductor": "BAs", "semiconductor_face": "(001)", "contact": "TiGa3", "contact_structure": "relaxed from COD 1533859", "contact_space_group": "I4/mmm", "spin": "none, so any magnetic order is left out", "terminating_element": null, "segregated_element": null, "method": "Periodic cells of alternating semiconductor and contact, each with two interfaces and its own orientation of the contact, which takes the strain. The learned potential PET-MAD chose each cell's endings and arrangement. Our DFT code then relaxed all but the semiconductor's middle in r²SCAN (PAW, 480 eV). A barrier joins r²SCAN's Fermi level to the bulk's HSE06 band edges through the electrostatic potential in that middle, with spin–orbit coupling in the valence edge. It and the interface energy are means of the cell's two interfaces. The interface energy is against the bulk semiconductor and the strained contact, whose strain energy is the learned potential's, at the chemical potentials given, which are in the middle of any range that is left free, and against the pure element for any added atoms. That with no reservoir has each cell at the potentials that favour it least, of those that the two crystals allow. A relaxation has settled once its forces are under 0.12 eV/Å and the next step promises under 0.03 eV, or once they are under 0.35 eV/Å and two steps have gained under 0.03 eV.", "check_against_measurements": {"summary": "This method failed its comparison with measurements on such contacts. Against 47 published barriers of cleanly laid contacts on III–V crystals, nearly all pure metals and two on an antimony-covered face, it was 0.30 eV off (root mean square), and 0.19 eV too low on average. The difference between two contacts on one crystal was 0.22 eV off, which is worse than the 0.17 eV of predicting none, though the difference between two semiconductors under one metal did beat that. These compounds, the ordered alloys and interface energies are unchecked. So these values are this method's, and aren't known to be a real contact's.", "properties": {}}, "notes": ["arsenic's chemical potential is against its layers as r²SCAN relaxed them, which lie much further apart than in grey arsenic", "every interface is clean and at 0 K; the search lets the outer 3 to 4 Å of each crystal mix, which for a reactive metal can take up most or all of the contact, as that may be only 11 Å thick", "the search is short and can miss the lowest arrangement, and the barriers have no image lowering or band bending", "the k-mesh is shifted to leave out the zone's centre, so states at a band's very edge aren't sampled; a negative barrier means that the Fermi level lies in the band, and its size is rough", "VASP supplied the band edges' small steps from the k-mesh to the true extrema, and the spin–orbit shift"], "caution": "Some of these results are doubtful; see the notes after them.", "electron_barrier_eV": 1.14, "hole_barrier_eV": 0.62, "hse06_band_gap_eV": 1.76, "interface_energy_J_per_m2": 1.11, "interface_energy_with_no_reservoir_J_per_m2": 1.53, "values_are": "means over the cells", "cells_without_a_result": 0, "barrier_standard_error_eV": 0.17, "barrier_standard_error_is": "from these cells' scatter", "chemical_potentials_against_the_elements_eV": {"B": -0.1, "As": -0.1, "Ti": -0.8, "Ga": -0.27}, "cells": [{"contact_face": "(001)", "contact_strains_percent": [0.6, 0.6], "area_angstrom2": 57.3, "formula": "As45B40Ga40Ti19", "electron_barrier_eV": 0.97, "hole_barrier_eV": 0.79, "interface_energy_J_per_m2": 1.19, "rough_electron_barriers_at_the_semiconductors_upper_and_lower_faces_from_the_field_in_its_middle_eV": [1.13, 0.81], "k_mesh": [4, 4, 1], "largest_force_eV_per_angstrom": 0.107, "relaxation_settled": true, "thickest_mixed_layer_angstrom": 0.1, "contact_atoms": 59, "contact_atoms_over_3.6_angstrom_from_the_semiconductors": 40, "structure_from_the_learned_potential": {"lattice_angstrom": [[3.384, 6.769, 0.0], [-6.769, 3.384, 0.0], [-1.642, -1.633, 36.975]], "species": ["Ga", "Ga", "Ga", "Ga", "Ga", "Ga", "Ga", "Ga", "Ga", "Ti", "Ga", "Ti", "Ga", "Ga", "Ti", "Ti", "Ti", "Ti", "As", "As", "As", "As", "As", "B", "B", "B", "B", "B", "As", "As", "As", "As", "As", "B", "B", "B", "B", "B", "As", "As", "As", "As", "As", "B", "B", "B", "B", "B", "As", "As", "As", "As", "As", "B", "B", "B", "B", "B", "As", "As", "As", "As", "As", "B", "B", "B", "B", "B", "As", "As", "As", "As", "As", "B", "B", "B", "B", "B", "As", "As", "As", "As", "As", "B", "B", "B", "B", "B", "As", "As", "As", "As", "As", "B", "B", "B", "B", "B", "As", "As", "As", "As", "As", "Ti", "Ti", "Ti", "Ga", "Ga", "Ti", "Ti", "Ga", "Ga", "Ga", "Ga", "Ga", "Ga", "Ga", "Ga", "Ga", "Ga", "Ti", "Ti", "Ti", "Ti", "Ga", "Ga", "Ga", "Ga", "Ga", "Ga", "Ga", "Ga", "Ga", "Ga", "Ga", "Ga", "Ti", "Ti", "Ti", "Ti", "Ga", "Ga", "Ga", "Ga"], "cartesian_positions_angstrom": [[-3.382, 6.678, -13.655], [-5.114, 3.307, -13.641], [2.511, 5.922, -13.644], [0.756, 2.398, -13.626], [-0.095, 5.036, -13.609], [-2.579, 4.12, -13.579], [-0.87, 7.596, -13.554], [-1.757, 1.634, -13.531], [1.649, 4.188, -11.878], [-4.242, 5.025, -11.554], [-1.773, 5.864, -11.513], [-2.663, 8.402, -11.517], [-0.058, 0.747, -11.411], [-3.43, 2.513, -11.36], [-0.768, 3.322, -11.322], [0.679, 6.703, -11.246], [-5.072, 6.788, -9.424], [-5.085, 3.417, -9.366], [-0.086, 5.194, -9.168], [-3.304, 5.081, -9.041], [-0.169, 1.732, -9.006], [0.062, 8.296, -8.993], [-3.315, 8.413, -8.98], [1.659, 5.098, -7.833], [-1.657, 5.106, -7.811], [-5.079, 5.099, -7.779], [-1.639, 8.387, -7.771], [-1.733, 1.701, -7.713], [-1.69, 3.412, -6.598], [1.681, 6.759, -6.584], [-1.682, 6.749, -6.562], [1.682, 3.405, -6.554], [-5.065, 3.37, -6.553], [0.005, 6.757, -5.373], [-3.36, 3.41, -5.383], [-3.372, 6.772, -5.382], [-6.783, 3.37, -5.39], [-0.024, 3.388, -5.382], [-3.38, 1.695, -4.193], [-3.386, 5.083, -4.181], [-3.383, 8.461, -4.184], [-0.002, 1.69, -4.194], [0.001, 5.076, -4.179], [1.692, 5.077, -2.992], [-1.692, 1.692, -2.992], [-1.692, 5.077, -2.992], [-1.692, 8.461, -2.992], [-5.077, 5.077, -2.992], [1.692, 6.769, -1.795], [-1.692, 3.384, -1.795], [-1.692, 6.769, -1.795], [-5.077, 3.384, -1.795], [1.692, 3.384, -1.795], [-3.384, 6.769, -0.598], [-6.769, 3.384, -0.598], [0.0, 3.384, -0.598], [0.0, 6.769, -0.598], [-3.384, 3.384, -0.598], [-3.384, 8.461, 0.598], [0.0, 1.692, 0.598], [0.0, 5.077, 0.598], [-3.384, 1.692, 0.598], [-3.384, 5.077, 0.598], [-1.692, 5.077, 1.795], [-1.692, 8.461, 1.795], [-5.077, 5.077, 1.795], [1.692, 5.077, 1.795], [-1.692, 1.692, 1.795], [-1.692, 6.769, 2.992], [-5.077, 3.384, 2.992], [-5.077, 6.769, 2.992], [1.692, 6.769, 2.992], [-1.692, 3.384, 2.992], [0.0, 3.39, 4.189], [-0.001, 6.767, 4.189], [-3.386, 3.376, 4.188], [-3.386, 6.766, 4.184], [-3.384, 10.153, 4.184], [-0.0, 5.083, 5.392], [-3.385, 1.683, 5.391], [-3.391, 5.072, 5.376], [-3.385, 8.46, 5.378], [0.005, 1.695, 5.376], [-5.078, 5.074, 6.574], [1.699, 5.095, 6.581], [-1.701, 8.437, 6.581], [-1.711, 5.088, 6.58], [-1.675, 1.678, 6.58], [-1.693, 3.383, 7.745], [-5.05, 6.781, 7.756], [-5.106, 3.366, 7.756], [1.717, 6.783, 7.797], [-1.72, 6.751, 7.798], [-0.001, 6.765, 8.921], [-3.469, 3.373, 8.981], [0.085, 3.387, 8.985], [-3.411, 6.781, 9.036], [-3.363, 10.131, 9.036], [0.229, 5.15, 10.164], [-0.236, 8.38, 10.165], [-3.56, 5.077, 10.207], [0.17, 1.682, 10.207], [-3.394, 8.457, 10.32], [-1.694, 3.379, 10.45], [-1.716, 7.731, 12.408], [1.705, 5.781, 12.41], [-2.503, 1.662, 12.464], [-0.888, 5.084, 12.469], [-0.02, 2.484, 12.662], [-3.37, 4.261, 12.663], [-5.916, 3.414, 12.756], [-4.245, 6.719, 12.766], [-0.002, 6.758, 14.612], [-4.182, 2.489, 14.685], [-3.387, 8.451, 14.684], [0.795, 4.257, 14.688], [-0.898, 0.836, 14.706], [-2.487, 5.908, 14.708], [-1.694, 3.373, 14.743], [-5.08, 5.064, 14.749], [-5.93, 3.366, 16.858], [-2.549, 1.675, 16.87], [-4.233, 6.768, 16.858], [-0.843, 5.075, 16.871], [-3.383, 4.219, 16.898], [-0.008, 2.53, 16.892], [-1.69, 7.603, 16.87], [1.684, 5.916, 16.876], [-5.08, 5.071, 19.03], [-1.692, 3.378, 19.046], [-3.384, 8.455, 19.015], [-0.002, 6.764, 19.031], [-4.233, 2.529, 19.03], [-0.849, 0.84, 19.033], [-2.537, 5.918, 19.03], [0.842, 4.225, 19.034], [1.684, 5.92, 21.189], [-1.691, 7.602, 21.201], [-0.008, 2.537, 21.198], [-3.38, 4.223, 21.2], [-5.921, 3.371, 21.179], [-2.546, 1.681, 21.191], [-4.226, 6.764, 21.171], [-0.849, 5.079, 21.198]]}, "structure_relaxed_in_r2scan": {"lattice_angstrom": [[3.384, 6.769, 0.0], [-6.769, 3.384, 0.0], [-1.757, -1.789, 37.09]], "species": ["Ga", "Ga", "Ga", "Ga", "Ga", "Ga", "Ga", "Ga", "Ga", "Ti", "Ga", "Ti", "Ga", "Ga", "Ti", "Ti", "Ti", "Ti", "As", "As", "As", "As", "As", "B", "B", "B", "B", "B", "As", "As", "As", "As", "As", "B", "B", "B", "B", "B", "As", "As", "As", "As", "As", "B", "B", "B", "B", "B", "As", "As", "As", "As", "As", "B", "B", "B", "B", "B", "As", "As", "As", "As", "As", "B", "B", "B", "B", "B", "As", "As", "As", "As", "As", "B", "B", "B", "B", "B", "As", "As", "As", "As", "As", "B", "B", "B", "B", "B", "As", "As", "As", "As", "As", "B", "B", "B", "B", "B", "As", "As", "As", "As", "As", "Ti", "Ti", "Ti", "Ga", "Ga", "Ti", "Ti", "Ga", "Ga", "Ga", "Ga", "Ga", "Ga", "Ga", "Ga", "Ga", "Ga", "Ti", "Ti", "Ti", "Ti", "Ga", "Ga", "Ga", "Ga", "Ga", "Ga", "Ga", "Ga", "Ga", "Ga", "Ga", "Ga", "Ti", "Ti", "Ti", "Ti", "Ga", "Ga", "Ga", "Ga"], "cartesian_positions_angstrom": [[-3.3, 6.832, -13.65], [-4.984, 3.45, -13.685], [2.618, 6.002, -13.701], [0.911, 2.603, -13.673], [0.04, 5.185, -13.549], [-2.454, 4.283, -13.608], [-0.753, 7.742, -13.584], [-1.628, 1.773, -13.606], [1.75, 4.322, -11.686], [-4.146, 5.157, -11.529], [-1.66, 6.045, -11.474], [-2.533, 8.553, -11.545], [0.097, 0.881, -11.682], [-3.37, 2.694, -11.319], [-0.722, 3.478, -11.316], [0.814, 6.973, -11.109], [-5.201, 6.522, -9.29], [-5.292, 3.54, -9.311], [-0.008, 5.213, -9.158], [-3.228, 4.981, -9.106], [-0.622, 1.69, -9.372], [-0.119, 8.315, -8.924], [-3.391, 8.336, -9.017], [1.659, 5.101, -7.863], [-1.62, 5.08, -7.844], [-4.924, 5.039, -7.705], [-1.774, 8.364, -7.746], [-1.852, 1.715, -7.752], [-1.682, 3.394, -6.608], [1.667, 6.762, -6.609], [-1.711, 6.719, -6.562], [1.682, 3.374, -6.562], [-5.084, 3.35, -6.54], [-0.006, 6.746, -5.386], [-3.362, 3.384, -5.383], [-3.387, 6.755, -5.37], [-6.798, 3.378, -5.39], [-0.019, 3.371, -5.388], [-3.378, 1.682, -4.193], [-3.393, 5.068, -4.18], [-3.388, 8.457, -4.187], [-0.009, 1.686, -4.189], [0.0, 5.066, -4.186], [1.692, 5.077, -2.992], [-1.692, 1.692, -2.992], [-1.692, 5.077, -2.992], [-1.692, 8.461, -2.992], [-5.077, 5.077, -2.992], [1.692, 6.769, -1.795], [-1.692, 3.384, -1.795], [-1.692, 6.769, -1.795], [-5.077, 3.384, -1.795], [1.692, 3.384, -1.795], [-3.384, 6.769, -0.598], [-6.769, 3.384, -0.598], [0.0, 3.384, -0.598], [0.0, 6.769, -0.598], [-3.384, 3.384, -0.598], [-3.384, 8.461, 0.598], [0.0, 1.692, 0.598], [0.0, 5.077, 0.598], [-3.384, 1.692, 0.598], [-3.384, 5.077, 0.598], [-1.692, 5.077, 1.795], [-1.692, 8.461, 1.795], [-5.077, 5.077, 1.795], [1.692, 5.077, 1.795], [-1.692, 1.692, 1.795], [-1.692, 6.769, 2.992], [-5.077, 3.384, 2.992], [-5.077, 6.769, 2.992], [1.692, 6.769, 2.992], [-1.692, 3.384, 2.992], [0.001, 3.392, 4.187], [0.0, 6.769, 4.188], [-3.385, 3.375, 4.187], [-3.385, 6.766, 4.18], [-3.384, 10.156, 4.18], [0.001, 5.086, 5.392], [-3.384, 1.682, 5.392], [-3.388, 5.069, 5.372], [-3.384, 8.461, 5.366], [0.006, 1.698, 5.372], [-5.076, 5.076, 6.566], [1.71, 5.097, 6.572], [-1.708, 8.439, 6.572], [-1.711, 5.085, 6.578], [-1.672, 1.682, 6.577], [-1.691, 3.383, 7.753], [-5.047, 6.786, 7.747], [-5.103, 3.366, 7.748], [1.729, 6.785, 7.79], [-1.726, 6.751, 7.791], [0.002, 6.768, 8.895], [-3.452, 3.372, 8.955], [0.071, 3.394, 8.954], [-3.419, 6.771, 9.045], [-3.348, 10.148, 9.044], [0.201, 5.165, 10.142], [-0.198, 8.37, 10.141], [-3.71, 5.066, 10.222], [0.331, 1.699, 10.219], [-3.385, 8.46, 10.304], [-1.688, 3.381, 10.539], [-1.69, 7.744, 12.382], [1.694, 5.786, 12.388], [-2.496, 1.634, 12.461], [-0.881, 5.129, 12.461], [-0.066, 2.51, 12.72], [-3.316, 4.251, 12.716], [-5.908, 3.43, 12.651], [-4.242, 6.713, 12.656], [0.001, 6.764, 14.72], [-4.188, 2.502, 14.746], [-3.381, 8.457, 14.678], [0.809, 4.257, 14.746], [-0.873, 0.833, 14.771], [-2.509, 5.926, 14.77], [-1.692, 3.378, 14.773], [-5.074, 5.073, 14.767], [-5.92, 3.371, 16.936], [-2.55, 1.681, 16.932], [-4.225, 6.769, 16.93], [-0.831, 5.076, 16.934], [-3.377, 4.221, 16.933], [-0.0, 2.536, 16.931], [-1.692, 7.607, 16.903], [1.696, 5.921, 16.902], [-5.07, 5.072, 19.092], [-1.69, 3.378, 19.104], [-3.385, 8.456, 19.09], [0.005, 6.764, 19.108], [-4.226, 2.523, 19.104], [-0.852, 0.843, 19.1], [-2.526, 5.918, 19.101], [0.845, 4.234, 19.096], [1.691, 5.931, 21.285], [-1.68, 7.605, 21.312], [-0.006, 2.556, 21.28], [-3.371, 4.221, 21.302], [-5.913, 3.388, 21.22], [-2.535, 1.697, 21.26], [-4.223, 6.762, 21.207], [-0.852, 5.081, 21.274]]}}, {"contact_face": "(112)", "contact_strains_percent": [4.7, 0.6], "area_angstrom2": 57.3, "formula": "As51B45Ga35Ti12", "electron_barrier_eV": 1.3, "hole_barrier_eV": 0.46, "interface_energy_J_per_m2": 1.03, "k_mesh": [4, 4, 1], "largest_force_eV_per_angstrom": 0.086, "relaxation_settled": true, "thickest_mixed_layer_angstrom": 0.3, "contact_atoms": 47, "contact_atoms_over_3.6_angstrom_from_the_semiconductors": 29, "structure_from_the_learned_potential": {"lattice_angstrom": [[3.384, 6.769, 0.0], [-6.769, 3.384, 0.0], [1.929, 2.132, 37.408]], "species": ["Ga", "Ga", "Ga", "Ga", "Ga", "Ga", "Ti", "Ti", "Ga", "Ga", "Ga", "Ga", "Ti", "Ti", "Ga", "Ga", "As", "As", "As", "As", "As", "B", "B", "B", "B", "B", "As", "As", "As", "As", "As", "B", "B", "B", "B", "B", "As", "As", "As", "As", "As", "B", "B", "B", "B", "B", "As", "As", "As", "As", "As", "B", "B", "B", "B", "B", "As", "As", "As", "As", "As", "B", "B", "B", "B", "B", "As", "As", "As", "As", "As", "B", "B", "B", "B", "B", "As", "As", "As", "As", "As", "B", "B", "B", "B", "B", "As", "As", "As", "As", "As", "B", "B", "B", "B", "B", "As", "As", "As", "As", "As", "B", "B", "B", "B", "B", "As", "As", "As", "As", "As", "Ga", "Ga", "Ga", "Ti", "Ga", "Ti", "Ga", "As", "Ti", "Ti", "Ga", "Ga", "Ga", "Ga", "Ga", "Ga", "Ga", "Ga", "Ga", "Ga", "Ga", "Ga", "Ti", "Ti", "Ga", "Ga", "Ga", "Ga", "Ga", "Ga", "Ti", "Ti"], "cartesian_positions_angstrom": [[1.94, 5.612, -16.031], [-2.245, 1.343, -16.01], [-5.974, 4.338, -16.029], [-3.092, 3.965, -15.934], [-4.026, 6.442, -15.901], [-0.896, 6.036, -15.954], [-1.84, 8.518, -15.939], [-0.093, 3.507, -15.822], [-3.559, 2.364, -13.848], [-3.433, 9.403, -13.875], [-0.79, 1.725, -13.826], [-2.514, 6.79, -13.746], [0.429, 6.547, -13.687], [-4.819, 4.751, -13.62], [-1.673, 4.352, -13.548], [1.404, 4.124, -13.529], [-1.68, 7.33, -11.378], [-5.056, 6.34, -11.381], [-5.066, 3.192, -11.362], [1.658, 7.19, -11.35], [-1.652, 3.011, -11.275], [-3.386, 6.802, -10.239], [-0.022, 0.02, -10.179], [0.048, 3.296, -10.173], [-0.015, 6.882, -10.158], [-3.373, 3.332, -10.131], [0.002, 5.083, -9.07], [-3.333, 5.088, -9.026], [-3.449, 8.472, -8.993], [0.032, 1.669, -8.914], [-3.398, 1.714, -8.868], [-1.666, 5.076, -7.812], [1.658, 5.088, -7.795], [-5.033, 5.076, -7.776], [-1.739, 8.472, -7.762], [-1.678, 1.687, -7.728], [-1.699, 6.765, -6.591], [1.693, 3.392, -6.592], [-1.678, 3.399, -6.578], [-5.074, 3.392, -6.571], [1.687, 6.759, -6.566], [-0.008, 6.769, -5.382], [-3.378, 3.386, -5.382], [-3.386, 6.768, -5.389], [-6.769, 3.386, -5.376], [0.007, 3.388, -5.382], [-3.383, 1.693, -4.188], [-3.386, 5.079, -4.188], [-3.381, 8.46, -4.188], [-0.001, 1.696, -4.186], [0.0, 5.078, -4.186], [1.692, 5.077, -2.992], [-1.692, 1.692, -2.992], [-1.692, 5.077, -2.992], [-1.692, 8.461, -2.992], [-5.077, 5.077, -2.992], [1.692, 6.769, -1.795], [-1.692, 3.384, -1.795], [-1.692, 6.769, -1.795], [-5.077, 3.384, -1.795], [1.692, 3.384, -1.795], [-3.384, 6.769, -0.598], [-6.769, 3.384, -0.598], [0.0, 3.384, -0.598], [0.0, 6.769, -0.598], [-3.384, 3.384, -0.598], [-3.384, 8.461, 0.598], [0.0, 1.692, 0.598], [0.0, 5.077, 0.598], [-3.384, 1.692, 0.598], [-3.384, 5.077, 0.598], [-1.692, 5.077, 1.795], [-1.692, 8.461, 1.795], [-5.077, 5.077, 1.795], [1.692, 5.077, 1.795], [-1.692, 1.692, 1.795], [-1.692, 6.769, 2.992], [-5.077, 3.384, 2.992], [-5.077, 6.769, 2.992], [1.692, 6.769, 2.992], [-1.692, 3.384, 2.992], [-0.001, 3.381, 4.182], [0.001, 6.774, 4.187], [-3.386, 3.386, 4.19], [-3.384, 6.765, 4.189], [-3.385, 10.144, 4.188], [-0.005, 5.076, 5.372], [-3.397, 1.699, 5.388], [-3.388, 5.078, 5.391], [-3.378, 8.451, 5.391], [0.012, 1.687, 5.374], [-1.685, 1.711, 6.542], [1.684, 5.03, 6.559], [-1.69, 5.121, 6.578], [-5.08, 5.04, 6.596], [-1.696, 8.465, 6.62], [1.685, 6.755, 7.672], [-1.672, 3.43, 7.726], [-5.089, 6.708, 7.79], [-1.706, 6.798, 7.839], [-5.081, 3.372, 7.852], [0.054, 6.784, 8.938], [3.294, 6.742, 8.952], [-3.31, 3.421, 8.973], [-0.021, 3.386, 8.981], [-3.436, 6.735, 9.059], [-2.93, 1.717, 10.088], [-0.42, 1.651, 10.102], [0.245, 5.114, 10.131], [-3.768, 8.453, 10.182], [-3.244, 5.07, 10.27], [-1.68, 5.826, 12.405], [-4.785, 6.095, 12.416], [-2.491, 8.445, 12.407], [1.227, 5.236, 12.485], [0.018, 0.75, 12.448], [-3.64, 3.678, 12.517], [0.206, 7.725, 12.498], [-0.843, 3.361, 12.758], [-3.275, 6.751, 14.649], [-1.574, 1.671, 14.65], [2.627, 5.875, 14.708], [-1.124, 8.845, 14.731], [-5.333, 4.6, 14.734], [-2.504, 4.203, 14.874], [-0.333, 6.261, 14.821], [0.591, 3.798, 14.863], [1.098, 6.812, 16.973], [-4.0, 5.132, 16.994], [-3.141, 2.525, 16.988], [2.01, 4.271, 17.021], [-1.901, 7.195, 16.993], [-0.218, 2.117, 16.953], [-2.7, 9.75, 16.958], [-0.979, 4.68, 17.035], [-3.413, 8.138, 19.239], [-1.759, 3.036, 19.213], [-0.895, 0.462, 19.203], [-2.561, 5.544, 19.233], [0.448, 5.17, 19.258], [-4.679, 3.459, 19.207], [-0.464, 7.685, 19.253], [1.202, 2.61, 19.17]]}, "structure_relaxed_in_r2scan": {"lattice_angstrom": [[3.384, 6.769, 0.0], [-6.769, 3.384, 0.0], [1.832, 2.206, 37.495]], "species": ["Ga", "Ga", "Ga", "Ga", "Ga", "Ga", "Ti", "Ti", "Ga", "Ga", "Ga", "Ga", "Ti", "Ti", "Ga", "Ga", "As", "As", "As", "As", "As", "B", "B", "B", "B", "B", "As", "As", "As", "As", "As", "B", "B", "B", "B", "B", "As", "As", "As", "As", "As", "B", "B", "B", "B", "B", "As", "As", "As", "As", "As", "B", "B", "B", "B", "B", "As", "As", "As", "As", "As", "B", "B", "B", "B", "B", "As", "As", "As", "As", "As", "B", "B", "B", "B", "B", "As", "As", "As", "As", "As", "B", "B", "B", "B", "B", "As", "As", "As", "As", "As", "B", "B", "B", "B", "B", "As", "As", "As", "As", "As", "B", "B", "B", "B", "B", "As", "As", "As", "As", "As", "Ga", "Ga", "Ga", "Ti", "Ga", "Ti", "Ga", "As", "Ti", "Ti", "Ga", "Ga", "Ga", "Ga", "Ga", "Ga", "Ga", "Ga", "Ga", "Ga", "Ga", "Ga", "Ti", "Ti", "Ga", "Ga", "Ga", "Ga", "Ga", "Ga", "Ti", "Ti"], "cartesian_positions_angstrom": [[2.025, 5.549, -16.061], [-2.215, 1.292, -16.048], [-5.925, 4.292, -16.089], [-3.046, 3.891, -15.944], [-3.938, 6.395, -15.947], [-0.898, 5.976, -15.961], [-1.774, 8.484, -15.967], [-0.02, 3.457, -15.857], [-3.558, 2.278, -13.844], [-3.358, 9.346, -13.898], [-0.714, 1.674, -13.924], [-2.47, 6.741, -13.733], [0.466, 6.473, -13.711], [-4.775, 4.67, -13.648], [-1.612, 4.286, -13.59], [1.495, 4.048, -13.581], [-1.696, 7.302, -11.363], [-5.093, 6.439, -11.372], [-5.073, 3.205, -11.355], [1.637, 7.179, -11.352], [-1.665, 3.045, -11.276], [-3.401, 6.814, -10.232], [-0.031, 0.039, -10.185], [0.021, 3.319, -10.153], [-0.019, 6.885, -10.155], [-3.376, 3.345, -10.134], [-0.008, 5.099, -9.042], [-3.349, 5.095, -9.017], [-3.459, 8.489, -8.99], [0.014, 1.68, -8.914], [-3.402, 1.72, -8.872], [-1.68, 5.085, -7.803], [1.653, 5.098, -7.784], [-5.047, 5.082, -7.775], [-1.743, 8.483, -7.762], [-1.688, 1.691, -7.723], [-1.707, 6.774, -6.588], [1.685, 3.397, -6.589], [-1.686, 3.402, -6.574], [-5.081, 3.398, -6.568], [1.68, 6.768, -6.558], [-0.014, 6.774, -5.379], [-3.384, 3.391, -5.381], [-3.392, 6.774, -5.388], [-6.774, 3.391, -5.373], [0.001, 3.392, -5.38], [-3.386, 1.697, -4.186], [-3.389, 5.082, -4.188], [-3.382, 8.463, -4.187], [-0.003, 1.698, -4.184], [-0.002, 5.081, -4.185], [1.692, 5.077, -2.992], [-1.692, 1.692, -2.992], [-1.692, 5.077, -2.992], [-1.692, 8.461, -2.992], [-5.077, 5.077, -2.992], [1.692, 6.769, -1.795], [-1.692, 3.384, -1.795], [-1.692, 6.769, -1.795], [-5.077, 3.384, -1.795], [1.692, 3.384, -1.795], [-3.384, 6.769, -0.598], [-6.769, 3.384, -0.598], [0.0, 3.384, -0.598], [0.0, 6.769, -0.598], [-3.384, 3.384, -0.598], [-3.384, 8.461, 0.598], [0.0, 1.692, 0.598], [0.0, 5.077, 0.598], [-3.384, 1.692, 0.598], [-3.384, 5.077, 0.598], [-1.692, 5.077, 1.795], [-1.692, 8.461, 1.795], [-5.077, 5.077, 1.795], [1.692, 5.077, 1.795], [-1.692, 1.692, 1.795], [-1.692, 6.769, 2.992], [-5.077, 3.384, 2.992], [-5.077, 6.769, 2.992], [1.692, 6.769, 2.992], [-1.692, 3.384, 2.992], [-0.001, 3.374, 4.183], [0.002, 6.765, 4.182], [-3.385, 3.385, 4.186], [-3.383, 6.764, 4.188], [-3.385, 10.143, 4.183], [0.004, 5.067, 5.371], [-3.392, 1.69, 5.374], [-3.391, 5.075, 5.389], [-3.382, 8.452, 5.384], [0.013, 1.675, 5.378], [-1.688, 1.665, 6.537], [1.692, 5.013, 6.57], [-1.687, 5.107, 6.559], [-5.077, 5.049, 6.609], [-1.693, 8.481, 6.588], [1.685, 6.707, 7.704], [-1.672, 3.387, 7.682], [-5.072, 6.712, 7.832], [-1.706, 6.817, 7.78], [-5.074, 3.377, 7.847], [0.013, 6.761, 8.91], [3.314, 6.71, 8.98], [-3.289, 3.403, 8.95], [-0.047, 3.373, 8.965], [-3.368, 6.751, 9.066], [-2.947, 1.686, 10.059], [-0.434, 1.636, 10.092], [-0.191, 5.105, 10.111], [-3.674, 8.443, 10.255], [-2.943, 5.039, 10.209], [-1.684, 5.996, 12.775], [-4.712, 6.168, 12.448], [-2.445, 8.54, 12.411], [1.159, 5.265, 12.42], [0.041, 0.834, 12.47], [-3.598, 3.797, 12.564], [0.23, 7.829, 12.491], [-0.906, 3.447, 12.726], [-3.304, 6.809, 14.745], [-1.572, 1.731, 14.668], [2.663, 5.946, 14.647], [-1.125, 8.885, 14.811], [-5.326, 4.673, 14.772], [-2.499, 4.252, 14.956], [-0.246, 6.365, 14.926], [0.572, 3.836, 14.86], [1.136, 6.841, 17.043], [-4.036, 5.149, 17.072], [-3.164, 2.563, 17.066], [1.974, 4.293, 17.059], [-1.914, 7.228, 17.057], [-0.228, 2.162, 16.994], [-2.742, 9.779, 16.971], [-0.979, 4.728, 17.078], [-3.42, 8.156, 19.28], [-1.767, 3.062, 19.251], [-0.904, 0.511, 19.274], [-2.565, 5.572, 19.278], [0.432, 5.198, 19.306], [-4.713, 3.476, 19.252], [-0.474, 7.708, 19.301], [1.17, 2.622, 19.223]]}}], "notes_on_the_results": {"notes": ["in cells 1 and 2 the two interfaces together are rich in the semiconductor's anions, as the search could choose among a face's endings and add atoms; a real contact with fewer to draw on could have another barrier", "the search could add or remove atoms at the chemical potentials given, as if from a reservoir, and the interface energy includes what that gained; had the two crystals been their only source, with pure elements left over, the same cells would give 1.53 J/m², or less if those elements reacted in turn"]}, "run_times": ["structure search with the learned potential PET-MAD, 2 runs (143 to 144 atoms): 668 to 686 s each on 16 vCPUs (Intel Xeon).", "r²SCAN relaxation in our DFT code, 2 runs (143 to 144 atoms): 161 to 292 s each on 16 vCPUs (AMD EPYC).", "r²SCAN single point in our DFT code (144 atoms): 867 s on 16 vCPUs (AMD EPYC).", "r²SCAN single point in our DFT code (143 atoms): 378 s on 16 vCPUs (Intel Xeon)."]}